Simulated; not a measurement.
{"formula": "Mn2ZrNbO8", "space_group": "Cmmm", "property": "optical response and colour of a metal", "method": {"name": "r²SCAN+U (U = 1.7 eV on Mn)", "program": "dft", "known_error": "In our tests on 21 metals, its reflectance near 633 nm missed the measured one by 4 percentage points in the median, but by 19 to 28 in copper, TiN and AuAl₂, and in an earlier test by 38 in VN."}, "notes": ["The spectrum is that of independent particles, without local fields or spin–orbit coupling. The free electrons' damping isn't calculated, but taken as 0.1 eV. The transitions between bands are smeared by 0.1 eV, and their lifetimes, which would smooth peaks and dips, are left out.", "A reflectance is a flat surface's at normal incidence, and the colour is that of its mirror reflection in daylight. They and ε are means over polarisations. The film is free-standing and has that mean ε, and the sunlight is AM1.5G. The sphere is far smaller than the wavelength, and a value for a range is a mean over photon energy. The dip is the lowest clear local minimum from 390 to 750 nm, and its place is only rough.", "The lowest plasmon is taken as the first energy at which ε₁ rises through zero with an ε₂ under 2, or under 5 if that zero is sharp. The strongest peak of energy loss can lie far higher.", "The remaining notes are on the crystal's structure and ground state.", "r²SCAN+U can choose the wrong magnetic order, or give one to a crystal that really has none."], "caution": "Some of these results are doubtful; see the notes after them.", "structure": {"cell": {"a": 6.557, "b": 6.653, "c": 6.107}, "sites": [["Mn", "4k", 0, 0, 0.2511], ["Zr", "2b", 0.5, 0, 0], ["Nb", "2c", 0.5, 0, 0.5], ["O", "4g", 0.1815, 0, 0], ["O", "4h", 0.1901, 0, 0.5], ["O", "8n", 0, 0.3016, 0.2616]], "relaxed_in": "r²SCAN+U (U = 1.7 eV on Mn)", "starting_structure": "a calculated one from the Alexandria database"}, "values": {"unscreened_plasma_energy_of_free_electrons_eV": 2.22, "least_unscreened_plasma_energy_over_polarisations_eV": 0.33, "polarisation_of_plasmon_and_onset": "along b", "lowest_plasmon_eV": 1.53, "interband_onset_eV": 2.05, "width_of_clear_window_above_plasmon_eV": 0.53, "reflectance_percent": {"450 nm": 22, "550 nm": 25, "633 nm": 20, "650 nm": 19}, "permittivity_at_633_nm": {"ε1": 7.3, "ε2": 0.56}, "dip_in_reflectance": {"wavelength_nm": 460, "reflectance_percent": 21}, "interband_ε2": {"0.5 eV": 0.0, "0.75 eV": 0.0, "1 eV": 0.07, "1.25 eV": 0.12, "1.5 eV": 0.07, "2 eV": 0.61, "3 eV": 4.5, "5 eV": 7.2}, "colour_CIELAB": {"L*": 56, "a*": -7, "b*": 3, "C*": 8}, "sunlight_absorbed_by_an_opaque_piece_percent": 71, "daylight_through_a_10_nm_film_percent": 73, "width_of_hyperbolic_range_eV": 1.18, "absorption_of_a_small_sphere_in_water_um2_per_um3": {"400 to 700 nm": 5.6, "700 to 1350 nm": 9.6}, "mean_interband_ε2_from_800_to_2500_nm": 0.06}, "ground_state": {"method": "r²SCAN+U", "program": "dft", "energy_above_hull_meV_per_atom": 86, "magnetic_order": "antiferromagnetic"}, "notes_on_the_results": {"notes": ["The free electrons' plasma energy is 2.22 eV (0.3 along a, 3.8 along b and 0.7 along c). The plasmon is given for light polarised along b, where the crystal conducts best. With the transitions between bands, the lowest plasmon lies at 1.53 eV, where that polarisation's ε₁ rises through zero and ε₂, with the free electrons' part, is 0.42. By axis, the lowest plasmons are: none under 8 eV (a zero at 5.80 eV is too damped) along a, 1.53 eV along b and none under 8 eV (a zero at 0.22 eV is too damped) along c.", "Up to 8 eV, the mean ε₂ of the transitions between bands has local peaks of 5.0 at 3.1 eV and 8.0 at 4.5 eV. For light polarised along b, the ε₂ of the transitions between bands first reaches 1 at 2.05 eV. It stays under 1 from the plasmon up to 2.05 eV, which is a clear window of 0.53 eV.", "At 633 nm, by axis, ε is 8.1 + 0.56i along a, 3.7 + 0.60i along b and 10 + 0.50i along c. Depending on the polarisation, it reflects 23% along a, 10% along b and 27% along c, a contrast of 17 points.", "Between 0.5 and 5 eV, a small sphere of it in water absorbs with its most prominent peak at 1.24 eV, where its cross-section for each volume is 59 μm² per μm³ and ε is −3.5 + 0.75i for the polarisation that absorbs most. The sphere's plasmon needs ε₁ near −3.5 and a small ε₂.", "From 0.3 eV, the lowest energy that is looked at, to 1.48 eV the crystal is hyperbolic: ε₁ is negative for one polarisation and positive for another, and in both larger in size than ε₂. The loss matters least at 0.90 eV, where ε is 6.7 + 0.04i along a, −12 + 1.9i along b and 7.7 + 0.10i along c. Its upper end is set by the negative ε₁, and just beyond it ε is −0.35 + 0.44i along b.", "These are the figures of the magnetic order that is given, and can change much with that order. The plasma energy and colour can be far off if the moments are false. Its free electrons move almost only along one direction. Such a metal often opens a gap by a Peierls distortion, which needs a larger cell or less symmetry than the relaxation allows.", "The remaining notes are on the crystal's structure and ground state.", "The ground state's Fermi level lies about 0.7 eV above a gap of about 0.5 eV, with 1 electron between them for every 12 atoms.", "The crystal comes out as a metal with its U, which suits insulators: a U favours moments, and an order of charges or orbitals that would open a gap can be missed."]}, "run_times": {"this_property": ["r²SCAN+U single point with independent-particle optics (12 atoms, 640 k-points, 320-point k-mesh for the optics, 117 bands, k·p interpolation between the k-points, spin-polarised): 76 s on 16 vCPUs (AMD EPYC)."]}}